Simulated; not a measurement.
{"molecule": "Si(CH2SiMe3)Cl3", "what": "The cross section and rate for the ionisation of trichloro(trimethylsilylmethyl)silane by electrons, with its polarisability, in the gas", "formula": "C4H11Cl3Si2", "ligands": {"CH2SiMe3": "trimethylsilylmethyl"}, "about": "Each species is calculated as one molecule in vacuum, in its lowest form found. Molecules are chosen to fill series, and some have never been made.", "series": ["The ions of M(CH2SiMe3)Cl3, in the gas", "The ions of SiCl3X, in the gas", "The ions of Si(CH2SiMe3)X3, in the gas"], "method": {"structure": "The lowest form found of the neutral, a singlet, from starts that the learned potential OrbMol-v2 proposed. It was relaxed in ωB97X-D3(BJ), in PySCF.", "cross_section": "The binary-encounter-Bethe (BEB) model of Kim and Rudd (Phys. Rev. A 50, 3954), a formula with no fitted constant, on the binding and kinetic energies of Hartree–Fock orbitals from PySCF 2.15.1. Those are in def2-TZVP. The level with the largest share (94%) of the orbital that ωB97X-D3(BJ)'s ion lacks is moved to ωB97M-V's vertical ionisation energy, as is any that lies above that, and the others keep Hartree–Fock's energies, which are often too deep. The rates depend strongly on those levels, so they're rougher than the peak. It's the total over all the ions that a collision gives, but leaves out excitation followed by autoionisation. Orbitals of like energies are listed together. Atoms beyond Ne have that basis uncontracted, and SBKJC core potentials, after Huo and Kim (Chem. Phys. Lett. 319, 576). Ionisation from those cores is left out.", "on_G₀W₀'s_levels": "The same sum, on ωB97X-D3(BJ)'s orbitals in that basis, with their binding energies from PySCF's G₀W₀ (density-fitted, by analytic continuation), and with no level moved. Each estimates a band of the photoelectron spectrum, without spin–orbit coupling, though beyond about 20 eV a real band often breaks up into satellites. Levels that DFT puts deeper than 40 eV only keep DFT's energies, and are marked so. A level's make-up is Löwdin's, in the free atoms' orbitals.", "dipole_and_polarisability": "ωB97M-V without its VV10 term, in PySCF, with all electrons in x2c-TZVPPall and diffuse functions. The polarisability is the electronic part alone, from the dipole in small static fields."}, "checks_against_measurements": ["On 13 measured peak cross sections of main-group molecules (etchants, CO2 and halides of Si, Ga, Ge and Sn), BEB on Hartree–Fock's levels is off by a mean of 1.54 Å² (20.6%), and it misses the limits that were set beforehand (20% in values, 50% in their differences, and 85% of those with the right sign). Its mean signed error is -9.8%, and its largest is 3.71 Å². Its differences between related molecules are 38% off, and 10 of the 11 that are clearly not zero have the right sign. On those 13, BEB on G₀W₀'s levels is off by 22.7%, and misses the limits too. On 7 more (alcohols, oxides of nitrogen and C2H2), which are too few to judge, the two are off by 12.5% and 20.6%, or 16.1% and 19.5% with a rough value for SiMe4.", "The rates, and the cross sections away from the peak, aren't checked.", "On 240 measured photoelectron bands up to 20 eV, of 50 small closed-shell molecules with no metal (matched in order), G₀W₀ is off by a mean of 0.24 eV (1.6%) and at most 1.0 eV, which passes the limit of 3% that was set beforehand. On 58 measured first bands of closed shells, many with heavy atoms, G₀W₀ is off by a mean of 0.15 eV (1.3%) and at most 0.5 eV, which passes the limit of 3% that was set beforehand. Radicals' aren't checked.", "On 16 measured polarisabilities (of hydrides, halides, three metallocenes and OsO4), ωB97M-V is off by a mean of 0.31 Å³ (3.6%), which passes the limit of 6% that was set beforehand, as do its trends. It had no case like this one, so this counts as unchecked."], "vertical_ionisation_energy_eV": {"ωB97M-V": 10.5, "PBE0-D3(BJ)": 10.1, "r²SCAN-D4": 9.78, "B2GP-PLYP-D3(BJ)": 10.46, "CCSD(T)": 10.63}, "Hartree–Fock_orbitals_[binding_eV,kinetic_eV,electrons]": [[11.6, 29.3, 2, "moved to the ionisation energy"], [11.9, 28.7, 4], [12.4, 25.0, 2], [12.7, 24.8, 4], [13.1, 26.1, 2], [13.5, 23.0, 4], [14.6, 25.9, 6], [15.2, 23.6, 6], [15.5, 23.0, 4], [16.0, 21.3, 2], [16.5, 22.1, 2], [17.4, 20.5, 2], [18.9, 18.6, 2], [25.4, 32.6, 6], [26.9, 27.1, 2], [29.9, 14.8, 4], [31.1, 12.4, 2], [305.0, 435.9, 8]], "BEB_cross_section_Å²": {"12 eV": 0.201, "15 eV": 2.2, "20 eV": 8.31, "30 eV": 17.0, "50 eV": 24.0, "70 eV": 25.4, "100 eV": 24.5, "200 eV": 19.0, "500 eV": 11.0, "1000 eV": 6.58}, "its_peak": {"eV": 72, "Å²": 25.4}, "BEB_rate_coefficient_for_Maxwellian_electrons_m³_per_s": {"kT = 2 eV": {"value": 3.3e-16, "with_the_methods'_highest_and_lowest_ionisation_energies": [3.2e-16, 3.8e-16]}, "kT = 3 eV": {"value": 3.5e-15, "with_the_methods'_highest_and_lowest_ionisation_energies": [3.5e-15, 3.8e-15]}, "kT = 5 eV": {"value": 2.8e-14, "with_the_methods'_highest_and_lowest_ionisation_energies": [2.8e-14, 2.9e-14]}, "kT = 10 eV": {"value": 1.6e-13, "with_the_methods'_highest_and_lowest_ionisation_energies": [1.6e-13, 1.7e-13]}}, "on_G₀W₀'s_levels": {"G₀W₀_levels_[binding_eV,kinetic_eV,electrons,make-up]": [[10.9, 29.9, 2, "61% C 2p"], [11.1, 29.3, 4, "64% C 2p"], [11.6, 25.3, 2, "99% Cl 3p"], [11.9, 25.1, 4, "90% Cl 3p"], [12.2, 26.7, 2, "54% Cl 3p, 30% C 2p"], [12.7, 23.2, 4, "92% Cl 3p"], [13.7, 26.6, 6, "52% C 2p, 34% H 1s"], [14.2, 24.3, 4, "42% C 2p, 26% Cl 3p"], [14.4, 23.2, 2, "46% Cl 3p, 26% C 2p"], [14.6, 23.0, 4, "47% C 2p, 24% H 1s"], [14.9, 21.1, 2, "37% C 2p, 29% Cl 3p"], [15.3, 22.2, 2, "44% C 2p, 23% H 1s"], [16.0, 20.8, 2, "56% C 2p"], [17.4, 18.7, 2, "46% Cl 3p, 21% Si 3s"], [22.3, 33.3, 6, "51% C 2s, 34% H 1s"], [23.4, 27.0, 2, "47% C 2s, 26% H 1s"], [25.2, 15.0, 4, "85% Cl 3s"], [26.2, 12.3, 2, "72% Cl 3s"], [279.1, 435.5, 8, "99% C 1s", "DFT's"]], "BEB_cross_section_Å²": {"12 eV": 0.372, "15 eV": 3.4, "20 eV": 10.5, "30 eV": 20.2, "50 eV": 27.5, "70 eV": 28.6, "100 eV": 27.3, "200 eV": 21.0, "500 eV": 12.0, "1000 eV": 7.18}, "its_peak": {"eV": 68, "Å²": 28.6}, "BEB_rate_coefficient_for_Maxwellian_electrons_m³_per_s": {"kT = 2 eV": 4.7e-16, "kT = 3 eV": 4.8e-15, "kT = 5 eV": 3.6e-14, "kT = 10 eV": 2e-13}, "agreement": "Its first level, at 10.85 eV, is 3% above ωB97M-V's vertical ionisation energy. Its peak is 13% above that on Hartree–Fock's levels, and its rate at kT = 3 eV is 36% above theirs."}, "in_ωB97M-V": {"dipole_moment_D": 2.47, "mean_polarisability_Å³": 20.5}, "atoms_in_ωB97X-D3(BJ)_Å": "Si 0.000 0.000 0.000; C -3.552 1.926 0.139; Si -3.084 0.337 -0.726; C -4.091 0.153 -2.293; C -3.391 -1.128 0.392; C -1.264 0.434 -1.243; H -4.620 1.913 0.411; H -3.384 2.798 -0.514; H -2.969 2.073 1.060; H -3.908 0.991 -2.985; H -5.169 0.132 -2.067; H -3.839 -0.781 -2.820; H -3.099 -2.074 -0.089; H -4.463 -1.190 0.639; H -2.833 -1.045 1.338; H -1.060 1.461 -1.588; H -1.097 -0.237 -2.103; Cl 0.072 -2.017 0.290; Cl 1.862 0.596 -0.584; Cl -0.365 0.873 1.809", "run_times": ["ωB97X-D3(BJ) relaxations of a neutral species, with its vibrations, and its single points in four functionals and with spin–orbit coupling, and its ions at that structure, its Hartree–Fock orbitals and its dipole in small fields, in PySCF (20 atoms): 1,289 s on 8 vCPUs (AMD EPYC).", "ωB97X-D3(BJ) single points of a neutral and its cation, with the neutral's Hartree–Fock orbitals and G0W0 levels, in PySCF (20 atoms): 409 s on 8 vCPUs (AMD EPYC)."]}